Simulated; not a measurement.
{"material": "Ta₂Co on diamond(111)", "family": "contacts to diamond", "design": {"semiconductor": "diamond", "face": "(111)", "contact": "Ta2Co", "termination": null}, "name": "Ta₂Co on diamond(111)", "semiconductor": "diamond", "semiconductor_face": "(111)", "contact": "Ta2Co", "contact_structure": "relaxed from COD 1524529", "contact_space_group": "I4/mcm", "spin": "none, so any magnetic order is left out", "terminating_element": null, "segregated_element": null, "method": "Periodic cells of alternating semiconductor and contact, each with two interfaces and its own orientation of the contact, which takes the strain. The learned potential PET-MAD chose each cell's endings and arrangement. Our DFT code then relaxed all but the semiconductor's middle in r²SCAN (PAW, 480 eV). A barrier joins r²SCAN's Fermi level to the bulk's HSE06 band edges through the electrostatic potential in that middle, with spin–orbit coupling in the valence edge. It and the interface energy are means of the cell's two interfaces. The interface energy is against the bulk semiconductor and the strained contact, whose strain energy is the learned potential's, at the chemical potentials given, which are in the middle of any range that is left free, and against the pure element for any added atoms. That with no reservoir has each cell at the potentials that favour it least, of those that the two crystals allow. A relaxation has settled once its forces are under 0.12 eV/Å and the next step promises under 0.03 eV, or once they are under 0.35 eV/Å and two steps have gained under 0.03 eV.", "check_against_measurements": {"summary": "This method failed its comparison with measurements on such contacts. Against published hole barriers of 38 contacts on bare or terminated diamond, it was 0.62 eV off (root mean square), and 0.31 eV too high on average. The difference between two contacts or terminations was 0.66 eV off, which ties with the 0.67 eV of predicting none. Compounds and interface energies are unchecked. That comparison came before terminated faces were made to keep their order, and a rerun of most of those cases was no better. The calculated gap is 5.30 eV, against a measured 5.47 (as quoted by Baumann and Nemanich, Journal of Applied Physics 83, 2072, 1998). So these values are this method's, and aren't known to be a real contact's.", "properties": {}}, "notes": ["with one cell, the barrier is that of the arrangement found, and another search could give a different one", "every interface is clean and at 0 K; the search lets the outer 3 to 4 Å of each crystal mix, which for a reactive metal can take up most or all of the contact, as that may be only 11 Å thick", "the search is short and can miss the lowest arrangement, and the barriers have no image lowering or band bending", "the k-mesh is shifted to leave out the zone's centre, so states at a band's very edge aren't sampled; a negative barrier means that the Fermi level lies in the band, and its size is rough", "VASP supplied the band edges' small steps from the k-mesh to the true extrema, and the spin–orbit shift"], "electron_barrier_eV": 4.02, "hole_barrier_eV": 1.28, "hse06_band_gap_eV": 5.3, "interface_energy_J_per_m2": 2.19, "interface_energy_with_no_reservoir_J_per_m2": 2.29, "values_are": "means over the cells", "cells_without_a_result": 0, "barrier_standard_error_eV": 0.14, "barrier_standard_error_is": "from the 0.14 eV by which such a contact's cells usually scatter", "chemical_potentials_against_the_elements_eV": {"C": 0.0, "Ta": -0.14, "Co": -0.28}, "cells": [{"contact_face": "(110)", "contact_strains_percent": [1.4, 1.4], "area_angstrom2": 22.0, "formula": "C74Co4Ta10", "electron_barrier_eV": 4.02, "hole_barrier_eV": 1.28, "interface_energy_J_per_m2": 2.19, "k_mesh": [6, 6, 1], "largest_force_eV_per_angstrom": 0.233, "relaxation_settled": true, "thickest_mixed_layer_angstrom": 0.0, "contact_atoms": 14, "contact_atoms_over_3.6_angstrom_from_the_semiconductors": 4, "structure_from_the_learned_potential": {"lattice_angstrom": [[5.035, 0.0, 0.0], [-2.518, 4.361, 0.0], [0.93, 1.701, 29.36]], "species": ["Ta", "Ta", "Ta", "C", "C", "C", "C", "C", "C", "C", "C", "C", "C", "C", "C", "C", "C", "C", "C", "C", "C", "C", "C", "C", "C", "C", "C", "C", "C", "C", "C", "C", "C", "C", "C", "C", "C", "C", "C", "C", "C", "C", "C", "C", "C", "C", "C", "C", "C", "C", "C", "C", "C", "C", "C", "C", "C", "C", "C", "C", "C", "C", "C", "C", "C", "C", "C", "C", "C", "C", "C", "C", "C", "C", "C", "C", "C", "Ta", "Ta", "Ta", "Co", "Co", "Ta", "Ta", "Ta", "Ta", "Co", "Co"], "cartesian_positions_angstrom": [[0.187, 3.139, -11.823], [0.162, 0.259, -10.458], [2.738, 1.663, -10.389], [-0.175, 2.724, -9.925], [3.788, 0.709, -8.489], [2.517, 2.927, -8.491], [1.274, 0.724, -8.487], [-0.03, 2.87, -8.467], [2.526, 1.453, -7.999], [1.244, 3.62, -7.992], [-1.264, 3.636, -7.957], [0.005, 1.428, -7.94], [1.249, 3.626, -6.425], [2.52, 1.451, -6.419], [-1.263, 3.629, -6.412], [-0.002, 1.436, -6.404], [-0.002, 4.356, -5.908], [-1.259, 2.171, -5.908], [2.511, 4.349, -5.899], [1.258, 2.173, -5.906], [5.028, -0.008, -4.361], [2.519, -0.002, -4.366], [-1.262, 2.174, -4.367], [1.26, 2.176, -4.365], [1.256, 0.721, -3.857], [-0.002, 2.902, -3.86], [3.773, 0.723, -3.854], [2.515, 2.898, -3.85], [1.259, 0.727, -2.313], [0.0, 2.907, -2.313], [3.777, 0.727, -2.313], [2.518, 2.907, -2.313], [2.518, 1.454, -1.799], [1.259, 3.634, -1.799], [0.0, 1.454, -1.799], [-1.259, 3.634, -1.799], [2.518, 1.454, -0.257], [1.259, 3.634, -0.257], [0.0, 1.454, -0.257], [-1.259, 3.634, -0.257], [-1.259, 2.18, 0.257], [-2.518, 4.361, 0.257], [1.259, 2.18, 0.257], [0.0, 4.361, 0.257], [-1.259, 2.18, 1.799], [-2.518, 4.361, 1.799], [1.259, 2.18, 1.799], [0.0, 4.361, 1.799], [0.0, 2.907, 2.313], [1.259, 0.727, 2.313], [2.518, 2.907, 2.313], [3.777, 0.727, 2.313], [0.004, 2.906, 3.85], [1.259, 0.733, 3.852], [2.516, 2.907, 3.852], [3.777, 0.727, 3.859], [1.258, 3.632, 4.368], [-1.256, 3.638, 4.362], [0.002, 1.454, 4.368], [2.514, 1.453, 4.369], [-1.255, 3.639, 5.9], [0.0, 1.454, 5.911], [1.26, 3.629, 5.912], [2.517, 1.454, 5.918], [-1.259, 2.195, 6.411], [0.006, -0.005, 6.416], [1.254, 2.177, 6.424], [2.523, -0.001, 6.427], [-1.258, 2.2, 7.942], [-2.505, 4.355, 7.957], [2.529, 0.005, 7.993], [1.256, 2.177, 8.004], [3.808, 0.753, 8.468], [2.512, 2.903, 8.485], [-0.009, 2.915, 8.491], [1.265, 0.702, 8.488], [3.943, 0.901, 9.926], [1.048, 1.96, 10.396], [-1.411, 3.363, 10.459], [3.599, 0.482, 11.826], [1.103, 0.488, 12.507], [2.341, 2.672, 12.5], [-0.17, 2.641, 13.291], [2.377, 1.192, 14.687], [2.332, 4.125, 14.676], [-0.152, 2.678, 16.074], [2.37, 2.648, 16.863], [1.09, 0.472, 16.855]]}, "structure_relaxed_in_r2scan": {"lattice_angstrom": [[5.035, 0.0, 0.0], [-2.518, 4.361, 0.0], [1.122, 1.963, 29.35]], "species": ["Ta", "Ta", "Ta", "C", "C", "C", "C", "C", "C", "C", "C", "C", "C", "C", "C", "C", "C", "C", "C", "C", "C", "C", "C", "C", "C", "C", "C", "C", "C", "C", "C", "C", "C", "C", "C", "C", "C", "C", "C", "C", "C", "C", "C", "C", "C", "C", "C", "C", "C", "C", "C", "C", "C", "C", "C", "C", "C", "C", "C", "C", "C", "C", "C", "C", "C", "C", "C", "C", "C", "C", "C", "C", "C", "C", "C", "C", "C", "Ta", "Ta", "Ta", "Co", "Co", "Ta", "Ta", "Ta", "Ta", "Co", "Co"], "cartesian_positions_angstrom": [[0.061, 2.986, -11.83], [0.067, 0.165, -10.432], [2.64, 1.585, -10.398], [-0.105, 2.765, -9.915], [3.787, 0.721, -8.493], [2.515, 2.935, -8.506], [1.261, 0.729, -8.491], [-0.022, 2.881, -8.458], [2.521, 1.46, -8.001], [1.249, 3.631, -7.986], [-1.266, 3.639, -7.962], [-0.001, 1.439, -7.943], [1.248, 3.626, -6.424], [2.516, 1.457, -6.425], [-1.262, 3.632, -6.417], [-0.002, 1.445, -6.408], [-0.004, 4.361, -5.914], [-1.261, 2.177, -5.909], [2.511, 4.354, -5.91], [1.256, 2.175, -5.905], [5.029, -0.004, -4.37], [2.516, 0.002, -4.367], [-1.264, 2.176, -4.365], [1.258, 2.177, -4.36], [1.253, 0.721, -3.856], [-0.004, 2.906, -3.857], [3.775, 0.723, -3.854], [2.516, 2.907, -3.854], [1.259, 0.727, -2.313], [0.0, 2.907, -2.313], [3.777, 0.727, -2.313], [2.518, 2.907, -2.313], [2.518, 1.454, -1.799], [1.259, 3.634, -1.799], [0.0, 1.454, -1.799], [-1.259, 3.634, -1.799], [2.518, 1.454, -0.257], [1.259, 3.634, -0.257], [0.0, 1.454, -0.257], [-1.259, 3.634, -0.257], [-1.259, 2.18, 0.257], [-2.518, 4.361, 0.257], [1.259, 2.18, 0.257], [0.0, 4.361, 0.257], [-1.259, 2.18, 1.799], [-2.518, 4.361, 1.799], [1.259, 2.18, 1.799], [0.0, 4.361, 1.799], [0.0, 2.907, 2.313], [1.259, 0.727, 2.313], [2.518, 2.907, 2.313], [3.777, 0.727, 2.313], [0.001, 2.909, 3.853], [1.261, 0.733, 3.854], [2.519, 2.908, 3.855], [3.776, 0.731, 3.858], [1.26, 3.635, 4.365], [-1.257, 3.64, 4.364], [0.003, 1.457, 4.369], [2.516, 1.456, 4.373], [-1.251, 3.645, 5.905], [0.003, 1.46, 5.914], [1.26, 3.64, 5.912], [2.52, 1.459, 5.918], [-1.257, 2.196, 6.411], [0.004, 0.003, 6.414], [1.259, 2.184, 6.427], [2.526, 0.008, 6.432], [-1.252, 2.204, 7.946], [-2.503, 4.367, 7.961], [2.532, 0.015, 7.993], [1.262, 2.188, 8.004], [3.805, 0.762, 8.46], [2.524, 2.918, 8.496], [-0.007, 2.926, 8.495], [1.268, 0.71, 8.51], [3.892, 0.891, 9.918], [1.14, 2.053, 10.401], [-1.323, 3.474, 10.438], [3.723, 0.658, 11.835], [1.198, 0.634, 12.505], [2.456, 2.814, 12.502], [-0.052, 2.831, 13.276], [2.467, 1.331, 14.677], [2.432, 4.263, 14.68], [-0.078, 2.776, 16.081], [2.447, 2.788, 16.853], [1.186, 0.608, 16.85]]}}], "notes_on_the_results": {"notes": ["the search could add or remove atoms at the chemical potentials given, as if from a reservoir, and the interface energy includes what that gained; had the two crystals been their only source, with pure elements left over, the same cells would give 2.29 J/m², or less if those elements reacted in turn"]}, "run_times": ["structure search with the learned potential PET-MAD (88 atoms): 688 s on 16 vCPUs (AMD EPYC).", "r²SCAN relaxation in our DFT code (88 atoms): 141 s on 16 vCPUs (Intel Xeon).", "r²SCAN single point in our DFT code (88 atoms): 103 s on 16 vCPUs (AMD EPYC)."]}